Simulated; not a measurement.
{"formula": "MgNi2IrC", "space_group": "P4/mmm", "property": "Bader charges", "method": {"name": "r²SCAN, with Bader's analysis of the density", "program": "our DFT code", "known_error": "In our tests on over 100 crystals, our DFT code's and VASP's mean charges of an element differed by 0.01 e in the median, and by about 0.3 e at most, in perchlorates, where our DFT code's match a calculation with all the electrons."}, "notes": ["A Bader charge is not an oxidation state: in a salt it's usually smaller, and in an alloy it also counts how the atoms share the space.", "Our own script averages the atoms' charges, and gives any maximum of the density on a bond between two like atoms of a non-metal or metalloid to those atoms.", "Electrons between the atoms, as in an electride, count as an atom's unless the density has a maximum there.", "The values leave out spin–orbit coupling."], "caution": "The crystal's structure or ground state is in some doubt; see the notes after the results.", "values": {"mean_charges_e": {"Mg": 1.62, "Ni": 0.05, "Ir": -0.69, "C": -1.04}, "mean_basin_volumes_Å3": {"Mg": 5.3, "Ni": 12.8, "Ir": 20.4, "C": 7.8}}, "structure": {"cell": {"a": 3.864, "c": 3.956}, "sites": [["Mg", "1a", 0, 0, 0], ["Ni", "2e", 0, 0.5, 0.5], ["Ir", "1c", 0.5, 0.5, 0], ["C", "1d", 0.5, 0.5, 0.5]], "relaxed_in": "r²SCAN", "starting_structure": "a calculated one from the Alexandria database"}, "ground_state": {"method": "r²SCAN", "program": "our DFT code", "energy_above_hull_meV_per_atom": 49, "magnetic_order": "antiferromagnetic"}, "notes_on_the_results": {"notes": ["The remaining notes are on the crystal's structure and ground state.", "Only some starts reach its moments, and DFT often gives such a metal moments that the real one lacks, so this one's may not be real."]}, "run_times": {"this_property": ["Our DFT code, r²SCAN single point with Bader charges (5 atoms, 1,458 k-points, spin-polarised): 69 s on 4 vCPUs (AMD EPYC)."]}}